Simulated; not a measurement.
{"step": "HCOOH* → CHOH* + O*", "covered_by": "(EtCp)*, 4 in the cell, or 2.3 a nm²", "abbreviations": {"EtCp": "ethylcyclopentadienyl, C7H9"}, "face": "Mo(110)", "about": "Part of a network of reactions for the thermal atomic layer deposition of Mo on itself. The slab was cut from the crystal at rev-vdW-DF2's lattice (a = 3.149 Å), and is 6.7 Å thick, with its lowest 50% of atoms held. In rev-vdW-DF2's tests of this slab with Cl, CO and an adatom, a finer k-mesh than the energies' moved an energy of adsorption by up to 0.03 eV (1.5%), a wider cell (where the site was the same) by 0.02 eV (0.8%), and more held layers by 0.02 eV (0.9%), where the percentages are of those energies' mean size. ", "method": "Plane-wave PAW DFT in our DFT code. rev-vdW-DF2 made the structures and vibrations, from starts that learned potentials proposed, and r²SCAN+rVV10, optB88-vdW and RPBE are single points on those structures. optB88-vdW is close kin to rev-vdW-DF2, so their agreement shows little. RPBE has no dispersion, so it binds large fragments too weakly, to the slab and to each other. A star marks what is adsorbed. Energies are electronic, with no zero-point energy unless they say so. PET-MAD ran with D3 dispersion. The slab is Mo100, with its lowest 50 atoms held, in a cell of 1.75 nm² by 25 Å, with a dipole correction. Its k-mesh is 2×2 shifted for structures and 3×3 for energies, which are extrapolated from a Gaussian smearing of 0.2 eV. Each energy had a search for lower electronic states. rev-vdW-DF2's also tested for a magnet, and the other methods have spin only where it found one. In a bond or a structure the slab's atoms are marked (s) and the layer's (l), and z is from the slab's highest atom under the layer alone. Atoms count as bonded within 1.22 times the sum of their covalent radii plus 0.1 Å, and hollows of different stacking aren't told apart. Wavenumbers are with the slab held still, so by the reduced mass the stretch of a bond to one of its atoms is too low, by up to about half where that atom is much the lighter. The layer is held still too, so the stretch of a heavy atom's bond to one of its light atoms can be several times too low. The layer's copies are spectators, and whatever the equation names is added to them. Every structure has that same count, which stay whole on the slab but are arranged anew, and its energy is taken against the layer alone, as its own search arranged it, which needn't be the lowest way. What is added can squeeze the spectators into the rest of a small cell, which can cost more than on a wide face at this coverage. Only a metal atom that is added, bare or in a complex, may bond to spectators, and not if one of its ligands is their like. Any other bond to one counts as another species, and so as another step. Whether such a layer would form, or last at a process's temperature, isn't tested here. Each reactant and product is at its lowest found, in a cell of its own with the whole layer.", "the_layer_alone_in_rev-vdW-DF2": {"copies_by_their_bonds": {"C to 1 Mo; C to 2 Mo (×4)": 3, "C to 1 Mo (×2); C to 2 Mo; C to 3 Mo (×2)": 1}}, "search": "The learned potential PET-MAD began 18 scans and 40 guesses with the bonds half made, tried tops in 64 further arrangements of the spectators, and refined the lowest. Another search began from a low pose of HCOOH* that DFT had relaxed. DFT tried only the lowest few paths, and a lower one may exist. Moves between sites, of the spectators too, are taken to be faster than the step.", "known_errors": ["Against 15 barriers of small molecules on Ru, Rh, Ir and NiAl, derived from measurements (three are those of functionals that match molecular beams, one of them RPBE), the mean absolute error was 0.41 eV (46% of the mean size) in rev-vdW-DF2, 0.50 (55%) in r²SCAN+rVV10, 0.35 (39%) in optB88-vdW and 0.16 (18%) in RPBE. On average rev-vdW-DF2 put the 7 from the gas 0.56 eV (77%) too low, the 5 splittings on the surface 0.29 eV (31%) too low and the 3 recombinations 0.28 eV (22%) too high. In rev-vdW-DF2, 29 differences between them of over 0.2 eV (0.87 on average) were 58% off, and 86% had the right sign. So rev-vdW-DF2 missed our pass mark (0.2 eV and 25%, with differences under 50% off and 85% right in sign). RPBE met it. Trends between faces are barely tested. No measured case had a halogen, a precursor or a large ligand, or was on Mo or a silicide.", "That check is of clean faces. Among spectators only two values were checked, water's binding among O on Ru and CO's barrier to burning among O on Rh (with 0.44 of a layer, against the measured 0.5), and the mean absolute error was 0.18 eV (20% of the mean size) in rev-vdW-DF2, 0.33 (37%) in r²SCAN+rVV10, 0.18 (21%) in optB88-vdW and 0.27 (30%) in RPBE. These are too few for a pass.", "A lower arrangement may exist. A fragment that is no step's reactant has seldom had such a start.", "Of 161 random states and tops on covered faces, a search twice as long from another seed found one lower by over 0.1 eV for 29 (18%), by 1.12 eV at most, and only a higher one for 25. It found one for 1 of the 2 that had none.", "In 14 random cases with no spin in the narrower cells, VASP's r²SCAN+rVV10 gave the saddles' heights over their two ends within 0.008 eV of this program's on average (1.0% of their mean size), and 0.04 eV at worst."], "outcome": "The top is a saddle that was converged on DFT's forces, with a negative curvature along its mode. DFT relaxations from its two sides gave the structures before and after it. Those could stop at 0.05 eV/Å, so either may be a shelf and no true minimum.", "top_above_the_reactants_eV": {"covered": {"rev-vdW-DF2": 0.63, "r²SCAN+rVV10": 0.71, "optB88-vdW": 0.61, "RPBE": 0.66, "range": "0.10 eV, 15% of their mean size (0.10 eV without RPBE)"}, "clean": {"rev-vdW-DF2": 0.38, "r²SCAN+rVV10": 0.4, "optB88-vdW": 0.36, "RPBE": 0.39}}, "top_above_the_free_molecule_eV": {"covered": {"rev-vdW-DF2": -0.85, "r²SCAN+rVV10": -1.0, "optB88-vdW": -0.95, "RPBE": 0.24, "range": "1.24 eV, 163% of their mean size (0.15 eV without RPBE)", "signs": "differ, but only by RPBE's"}, "clean": {"rev-vdW-DF2": -1.31, "r²SCAN+rVV10": -1.54, "optB88-vdW": -1.36, "RPBE": -0.28}}, "top_above_the_products_eV": {"covered": {"rev-vdW-DF2": 1.77, "r²SCAN+rVV10": 2.04, "optB88-vdW": 1.66, "RPBE": 1.15, "range": "0.89 eV, 54% of their mean size (0.38 eV without RPBE)"}, "clean": {"rev-vdW-DF2": 1.51, "r²SCAN+rVV10": 1.61, "optB88-vdW": 1.46, "RPBE": 1.51}}, "reaction_energy_eV": {"covered": {"rev-vdW-DF2": -1.15, "r²SCAN+rVV10": -1.33, "optB88-vdW": -1.05, "RPBE": -0.49, "range": "0.84 eV, 84% of their mean size (0.28 eV without RPBE)", "signs": "agree"}, "clean": {"rev-vdW-DF2": -1.13, "r²SCAN+rVV10": -1.21, "optB88-vdW": -1.1, "RPBE": -1.12}}, "rise_of_the_top_from_the_clean_face_eV": {"rev-vdW-DF2": 0.46, "r²SCAN+rVV10": 0.54, "optB88-vdW": 0.41, "RPBE": 0.52, "range": "0.13 eV, 27% of their mean size (0.13 eV without RPBE)", "signs": "agree"}, "rates": {"about": "By transition-state theory, at kT/h over the highest in free energy of the top and the two sides, with no tunnelling, diffusion or count of equivalent paths. Where two fragments meet, a constant is per site, and is to be multiplied by both coverages. The adsorbate's atoms vibrate harmonically on a rigid slab, with imaginary modes and those under 50 cm⁻¹ raised to that, which understates the entropy of what is loosely bound. They leave out the layer's own vibrations and the entropy of its arrangements.", "°C": [200, 300, 400], "forward": {"rev-vdW-DF2_zero_point_change_to_the_top_eV": -0.06, "rev-vdW-DF2_prefactor_over_the_top_at_300_°C_per_s": "6.9e+12", "log10_rate_constant_per_s": {"rev-vdW-DF2": [6.7, 7.8, 8.6], "r²SCAN+rVV10": [5.8, 7.1, 8.0], "optB88-vdW": [6.9, 7.9, 8.7], "RPBE": [6.3, 7.5, 8.4], "range": [1.1, 0.8, 0.7], "range_without_RPBE": [1.1, 0.8, 0.7]}}, "backward": {"rev-vdW-DF2_zero_point_change_to_the_top_eV": 0.04, "rev-vdW-DF2_prefactor_over_the_top_at_300_°C_per_s": "5.4e+12", "log10_rate_constant_per_s": {"rev-vdW-DF2": [-6.5, -3.2, -0.8], "r²SCAN+rVV10": [-9.4, -5.5, -2.8], "optB88-vdW": [-5.4, -2.2, 0.0], "RPBE": [0.1, 2.3, 3.8], "range": [9.5, 7.8, 6.6], "range_without_RPBE": [4.0, 3.3, 2.8]}}, "from_the_gas": {"about": "Of an ideal gas that is trapped at every collision, and then either leaves or takes this step, on 15 sites a nm². It assumes a free way to where the path begins, which may be a ready hole in the layer, so the real chance may be orders of magnitude lower.", "collisions_per_site_and_s_at_10_Pa": [12000.0, 11000.0, 10000.0], "log10_chance_per_collision_if_the_way_in_is_free": {"rev-vdW-DF2": [0.0, 0.0, 0.0], "r²SCAN+rVV10": [0.0, 0.0, 0.0], "optB88-vdW": [0.0, 0.0, 0.0], "RPBE": [-7.3, -6.9, -6.5], "range": [7.3, 6.9, 6.5], "range_without_RPBE": [0.0, 0.0, 0.0]}}}, "in_rev-vdW-DF2": {"apart": {"HCOOH*": "O to 2 Mo; C to 3 Mo; O to 1 Mo", "CHOH*": "C to 3 Mo; H to 1 Mo; O to 1 Mo", "O*": "O to 3 Mo"}, "along_the_path": {"before": {"eV_against_the_top_on_the_structures_mesh": -0.6, "parting_O1–C2_Å": 1.41, "bonded": "O to 2 Mo; C to 3 Mo; O to 1 Mo"}, "top": {"eV_against_the_top_on_the_structures_mesh": 0.0, "parting_O1–C2_Å": 1.91, "bonded": "O to 2 Mo; C to 3 Mo; O to 1 Mo"}, "after": {"eV_against_the_top_on_the_structures_mesh": -1.4, "parting_O1–C2_Å": 2.7, "bonded": "O to 3 Mo; C to 2 Mo; O to 1 Mo"}}, "at_the_top": {"bonds_to_the_slab_Å": {"O1–Mo(s)": [2.02, 2.06], "C2–Mo(s)": [2.16, 2.49, 2.68], "O4–Mo(s)": [2.3]}, "own_bonds_Å": {"C2–H3": 1.1, "C2–O4": 1.43, "O4–H5": 0.99}, "bader_charge_e": -1.31, "bader_charges_e": {"O1": -0.99, "C2": 0.18, "H3": 0.03, "O4": -1.08, "H5": 0.55}, "work_function_eV": {"the_layer_alone": 3.34, "with_it": 3.43}, "wavenumbers_cm-1": "471i 165 203 288 310 373 470 486 576 870 943 1127 1267 2894 3415", "to_the_nearest_spectators_Å": ["H5–H(l) 2.14", "O1–H(l) 2.29", "C2–C(l) 2.81"], "structure_Å": "O1 0.00 0.00 1.38; C2 -1.82 0.45 1.71; H3 -1.56 1.01 2.63; O4 -2.16 -0.89 2.06; H5 -1.39 -1.28 2.54; Mo(s) 0.58 -1.33 -0.08; Mo(s) -0.36 1.28 -0.13; Mo(s) -2.26 -1.40 -0.17; Mo(s) -3.05 1.28 0.14; H(l) -1.89 -3.36 2.50; H(l) 1.56 -0.06 3.05; C(l) -4.47 1.30 2.09"}}, "notes": ["Some of the clean face's values are from a cell of another width."], "doubts": ["The barrier to getting through the layer from the gas has no estimate here, and may be what limits this step.", "Some of these results are doubtful; see the notes after them."], "notes_on_the_results": {"doubts": ["In rev-vdW-DF2 1 of 5 starts of CHOH* on the clean face didn't stay as they were. The lowest of those became COH* + H*, 0.67 eV below the given state, which may be short-lived."]}, "run_times": ["a search for a fragment's layers with the learned potential PET-MAD (244 atoms): 8,285 s on 16 vCPUs (AMD EPYC).", "anneals by molecular dynamics, and relaxations with a learned potential, and not DFT (164 atoms): 132 s on one shared H100.", "relaxations with a learned potential, and not DFT (164 atoms): 2 s on one shared H100.", "rev-vdW-DF2 relaxation of a slab in our DFT code, 4 runs (164 atoms): 325 to 925 s each on 16 vCPUs (AMD EPYC).", "a run of our DFT code that needed more memory, 2 runs (164 to 169 atoms): 292 to 347 s each on 16 vCPUs (AMD EPYC).", "rev-vdW-DF2 single point on a slab in our DFT code, with a search for lower electronic states, 2 runs (164 to 169 atoms): 260 to 299 s each on 32 vCPUs (AMD EPYC).", "a search for a fragment's poses with the learned potential PET-MAD (105 atoms): 440 s on 16 vCPUs (AMD EPYC).", "a search for a step's saddles with the learned potential PET-MAD, 3 runs (105 to 169 atoms): 1,589 to 2,455 s each on 16 vCPUs (AMD EPYC).", "a search for a fragment's poses among spectators with the learned potential PET-MAD (169 atoms): 1,027 s on 16 vCPUs (Intel Xeon).", "rev-vdW-DF2 search for a saddle and its ends in our DFT code, with the learned potential PET-MAD choosing the steps, 2 runs (169 atoms): 2,327 to 4,605 s each on 16 vCPUs (AMD EPYC, Intel Xeon).", "rev-vdW-DF2 single point on a slab in our DFT code, with a search for lower electronic states, 2 runs (164 atoms): 218 to 1,869 s each on 16 vCPUs (Intel Xeon).", "r²SCAN+rVV10 single point on a slab in our DFT code, with a search for lower electronic states, 2 runs (164 to 169 atoms): 438 to 633 s each on 16 vCPUs (Intel Xeon).", "optB88-vdW single point on a slab in our DFT code, with a search for lower electronic states, 2 runs (164 to 169 atoms): 138 to 181 s each on 16 vCPUs (AMD EPYC, Intel Xeon).", "RPBE single point on a slab in our DFT code, with a search for lower electronic states, 2 runs (164 to 169 atoms): 143 to 348 s each on 16 vCPUs (Intel Xeon).", "rev-vdW-DF2 force constants of an adsorbate by finite differences in our DFT code (169 atoms): 1,051 s on 16 vCPUs (AMD EPYC)."]}